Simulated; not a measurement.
{"formula": "V2WRh5", "space_group": "Pbam", "property": "Bader charges", "method": {"name": "r²SCAN, with Bader's analysis of the density", "program": "our DFT code", "known_error": "In our tests on over 100 crystals, our DFT code's and VASP's mean charges of an element differed by 0.01 e in the median, and by about 0.3 e at most, in perchlorates, where our DFT code's match a calculation with all the electrons."}, "notes": ["Sites are numbered by element in the order of the structure's list, and are given only where an element's atoms differ by 0.05 e or more.", "A Bader charge is not an oxidation state: in a salt it's usually smaller, and in an alloy it also counts how the atoms share the space.", "Our own script averages the atoms' charges, and gives any maximum of the density on a bond between two like atoms of a non-metal or metalloid to those atoms.", "Electrons between the atoms, as in an electride, count as an atom's unless the density has a maximum there.", "The values leave out spin–orbit coupling."], "structure": {"cell": {"a": 5.393, "b": 10.794, "c": 3.786}, "sites": [["V", "4g", 0.2346, 0.3704, 0], ["W", "2b", 0, 0, 0.5], ["Rh", "2d", 0, 0.5, 0.5], ["Rh", "4g", 0.2434, 0.1227, 0], ["Rh", "4h", 0.0122, 0.752, 0.5]], "relaxed_in": "r²SCAN", "starting_structure": "a calculated one from the Alexandria database"}, "values": {"mean_charges_e": {"V": 1.2, "W": 0.59, "Rh": -0.6}, "charges_of_unlike_sites_e": {"Rh1": -0.63, "Rh2": -0.64, "Rh3": -0.54}, "mean_basin_volumes_Å3": {"V": 9.3, "W": 14.5, "Rh": 15.4}}, "ground_state": {"method": "r²SCAN", "program": "our DFT code", "energy_above_hull_meV_per_atom": 52, "magnetic_order": "none"}, "run_times": {"this_property": ["Our DFT code, r²SCAN single point with Bader charges (16 atoms, 420 k-points): 30 s on 16 vCPUs (Intel Xeon)."]}}